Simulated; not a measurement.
{"formula": "V2Ir3Pt", "space_group": "Cmmm", "property": "magnetic moments under pressure", "method": {"name": "r²SCAN, from cells of slightly less and more volume with the shape and atoms relaxed, at 0 K", "program": "dft", "known_error": "In our tests of r²SCAN on three strongly magnetic metals, the net moment's fall with pressure was within 12% of the measured one in two of them, but three times too small in YFe₂, and in 29 crystals whose d ln m/d ln V was 1 or more, another meta-GGA found no magnetic order in half, and typically differed by a factor of two in the rest."}, "notes": ["The values leave out spin–orbit coupling.", "The remaining notes are on the crystal's structure and ground state.", "r²SCAN can give a metal moments that are too large, or that the real one lacks, and can choose the wrong order."], "structure": {"cell": {"a": 3.865, "b": 11.608, "c": 3.741}, "sites": [["V", "4i", 0, 0.3344, 0], ["Ir", "2c", 0.5, 0, 0.5], ["Ir", "4j", 0, 0.1688, 0.5], ["Pt", "2a", 0, 0, 0]], "relaxed_in": "r²SCAN", "starting_structure": "a calculated one from the Alexandria database"}, "values": {"log_moment_slope_with_log_volume": 3.18, "hydrostatic_bulk_modulus_GPa": 304}, "ground_state": {"method": "r²SCAN", "program": "dft", "energy_above_hull_meV_per_atom": 75, "magnetic_order": "ferromagnetic"}, "notes_on_the_results": {"notes": ["With 2% less and more volume (steps of 0.02 in ln V), and the shape and atoms relaxed, in the same magnetic order, the pressure changes by +6.40 and −5.78 GPa, which is a bulk modulus of 304 GPa. Each 1% of volume changes a by 0.33%, b by 0.33% and c by 0.34%.", "The integral of the spin density's size, which is 0.38 μB per atom, changes by −5.90% when squeezed and by +6.84% when stretched, so d ln m/d ln V is 3.18. The net moment changes by −0.025 and +0.029 μB per formula unit."]}, "run_times": {"this_property": ["r²SCAN relaxation in a fixed cell, 6 runs (6 atoms, 972 k-points, spin-polarised): from 20 s (2 steps) to 49 s (4 steps) on 16 vCPUs (Intel Xeon), summing to 3.0 min."]}}